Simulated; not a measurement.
{"formula": "Sc3Pd2Al", "space_group": "P4/mmm", "property": "orbital make-up of the electronic states", "method": {"name": "r²SCAN, with Löwdin's projections of the states", "program": "our DFT code", "known_error": "In our tests on 61 crystals, our DFT code and VASP agreed within 0.05 eV on a centre and 1 point on a share nine times in ten, but another choice of orbitals often changes a share by 10 to 60% of itself, and typically moves a centre by 0.1 eV, or by 0.3 for an early metal's d and 0.7 for a metal's p."}, "notes": ["Our DFT code projects the states on free atoms' orbitals, made orthogonal by Löwdin's method, and our own script averages over energy, so counts and shares are approximate.", "A shell's centre is the mean energy of the middle 80% of its filled states, over all its element's atoms, and its marks are the means around their 10% and 90% points. Its count includes its share of the bonds, so a formally empty shell has one too.", "Energies are from the Fermi level, and states are counted down to −12 eV, or −17 for Sc 3d and Al 3p. A shell may have gaps between its marks, so its centre is a mean and needn't be a level. Weight in a distant band can pull a mark far out, and the centre too.", "Densities of states are of both spins, and are converged to about 5%, except beside narrow peaks and in dips. Those at the Fermi level are averaged over about 0.1 eV, so beside a steep edge they take in its tail.", "The rest of the states lies in shells that aren't named, such as most elements' outer s, or in no orbital, as between the atoms. Most metals' empty p shells aren't projected on, so their neighbours' counts and shares take in part of that weight.", "The d shell of Sc is wide enough to take in part of the neighbours' states, so its weight in the filled states and at the Fermi level can be too high."], "values": {"filled_shells": {"Sc 3d": {"electrons_per_atom": 1.8, "centre_eV": -2.2, "lower_mark_eV": -4.5, "upper_mark_eV": -0.3}, "Pd 4d": {"electrons_per_atom": 9.3, "centre_eV": -3.7, "lower_mark_eV": -4.5, "upper_mark_eV": -2.6}, "Al 3p": {"electrons_per_atom": 2.5, "centre_eV": -2.48, "lower_mark_eV": -5.4, "upper_mark_eV": -0.6}}, "states_at_the_fermi_level_per_eV_per_atom": 0.68, "mean_states_per_eV_per_atom_in_ranges_from_the_fermi_level": {"−1.5 to 0 eV": 0.51, "−0.3 to 0 eV": 0.6, "0 to 0.3 eV": 0.6, "0 to 1.5 eV": 1.05}, "shares_at_the_fermi_level_percent": {"Sc 3d": 57, "Pd 4d": 14, "Al 3p": 11, "the rest": 18}, "states_at_the_fermi_level_per_eV_per_atom_of_its_element": {"Sc 3d": 0.78, "Pd 4d": 0.28, "Al 3p": 0.44}}, "structure": {"cell": {"a": 3.324, "c": 9.999}, "sites": [["Sc", "1a", 0, 0, 0], ["Sc", "2g", 0, 0, 0.3229], ["Pd", "2h", 0.5, 0.5, 0.1672], ["Al", "1d", 0.5, 0.5, 0.5]], "relaxed_in": "r²SCAN", "starting_structure": "a calculated one from the Alexandria database"}, "ground_state": {"method": "r²SCAN", "program": "our DFT code", "energy_above_hull_meV_per_atom": 22, "magnetic_order": "none"}, "notes_on_the_results": {"notes": ["Within 1.5 eV of the Fermi level the density of states, per eV and atom and averaged over about 0.1 eV, is highest (1.62) at +1.10 eV. Within 1.5 eV of the Fermi level it is lowest (0.43) at −1.20 eV."]}, "run_times": {"this_property": ["Our DFT code, r²SCAN single point with density of states (6 atoms, 484 k-points, 2,800-point k-mesh for the density of states): 31 s on 4 vCPUs (AMD EPYC)."]}}